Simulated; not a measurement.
{"formula": "In2MoO4(TeO3)2", "space_group": "P2_1/c", "property": "electric field gradients and quadrupole couplings", "method": {"name": "r²SCAN+rVV10", "program": "dft", "known_error": "In our tests on 74 crystals, 83 quadrupole couplings of various elements lay typically 10% from the measured ones, and within 25% four times in five, though small ones can be far off."}, "notes": ["The gradients are for atoms at rest. Vzz is the tensor's principal value of largest size. A coupling is the size of eQVzz/h, for the isotope's tabulated quadrupole moment Q (Stone, IAEA, INDC(NDS)-0833, 2021). A site's number counts its element's sites in the structure's order.", "Spin–orbit coupling is left out, which can move the gradients at and beside In and Te. In our tests it moved some heavy elements' by next to nothing, and Bi's in Bi₂Se₃ by over half.", "The remaining notes are on the crystal's structure and ground state.", "In a wide-gap oxide of Ti, V, Nb, Ta, Mo or W, the gap in r²SCAN+rVV10 is typically 0 to 15% below the measured edge of absorption, by our tests."], "caution": "Some of these results are doubtful; see the notes after them.", "values": {"sites": {"In1": {"Vzz_1e21_V_per_m2": -5.02, "asymmetry": 0.74, "Vzz_axis": "at 21° to its shortest bond (to O)", "isotope": "115In", "quadrupole_coupling_size_MHz": 93.8, "highest_NQR_line_MHz": 14.9}, "In2": {"Vzz_1e21_V_per_m2": 4.44, "asymmetry": 0.64, "Vzz_axis": "at 80° to its shortest bond (to O)", "isotope": "115In", "quadrupole_coupling_size_MHz": 83.0, "highest_NQR_line_MHz": 13.4}, "Mo": {"Vzz_1e21_V_per_m2": -8.69, "asymmetry": 0.27, "isotope": "95Mo", "quadrupole_coupling_size_MHz": 4.62, "highest_NQR_line_MHz": 1.37}, "Te1": {"Vzz_1e21_V_per_m2": -43.5, "asymmetry": 0.04}, "Te2": {"Vzz_1e21_V_per_m2": -48.0, "asymmetry": 0.33}, "O1": {"Vzz_1e21_V_per_m2": -9.63, "asymmetry": 0.93, "isotope": "17O", "quadrupole_coupling_size_MHz": 5.96, "highest_NQR_line_MHz": 1.6}, "O2": {"Vzz_1e21_V_per_m2": -9.43, "asymmetry": 0.98, "isotope": "17O", "quadrupole_coupling_size_MHz": 5.84, "highest_NQR_line_MHz": 1.55}, "O3": {"Vzz_1e21_V_per_m2": 8.95, "asymmetry": 0.87, "isotope": "17O", "quadrupole_coupling_size_MHz": 5.54, "highest_NQR_line_MHz": 1.5}, "O4": {"Vzz_1e21_V_per_m2": -4.71, "asymmetry": 0.57, "isotope": "17O", "quadrupole_coupling_size_MHz": 2.92, "highest_NQR_line_MHz": 0.829}, "O5": {"Vzz_1e21_V_per_m2": -7.99, "asymmetry": 0.8, "isotope": "17O", "quadrupole_coupling_size_MHz": 4.95, "highest_NQR_line_MHz": 1.35}, "O6": {"Vzz_1e21_V_per_m2": 2.93, "asymmetry": 0.61, "isotope": "17O", "quadrupole_coupling_size_MHz": 1.81, "highest_NQR_line_MHz": 0.511}, "O7": {"Vzz_1e21_V_per_m2": 9.99, "asymmetry": 0.84, "isotope": "17O", "quadrupole_coupling_size_MHz": 6.18, "highest_NQR_line_MHz": 1.68}, "O8": {"Vzz_1e21_V_per_m2": -1.75, "asymmetry": 0.84, "isotope": "17O", "quadrupole_coupling_size_MHz": 1.08, "highest_NQR_line_MHz": 0.294}, "O9": {"Vzz_1e21_V_per_m2": 10.0, "asymmetry": 0.66, "isotope": "17O", "quadrupole_coupling_size_MHz": 6.2, "highest_NQR_line_MHz": 1.73}, "O10": {"Vzz_1e21_V_per_m2": 1.91, "asymmetry": 0.81, "isotope": "17O", "quadrupole_coupling_size_MHz": 1.18, "highest_NQR_line_MHz": 0.322}}}, "structure": {"cell": {"a": 11.97, "b": 5.341, "c": 16.88, "beta": 131.83}, "sites": [["In", "4e", 0.0312, 0.2079, 0.1863], ["In", "4e", 0.1811, 0.7408, 0.1252], ["Mo", "4e", 0.3305, 0.7302, 0.3924], ["Te", "4e", 0.1879, 0.1945, 0.4657], ["Te", "4e", 0.3923, 0.2346, 0.7649], ["O", "4e", 0.0163, 0.1044, 0.9153], ["O", "4e", 0.0824, 0.0486, 0.3256], ["O", "4e", 0.1023, 0.5926, 0.9791], ["O", "4e", 0.189, 0.5306, 0.3732], ["O", "4e", 0.2067, 0.0759, 0.7186], ["O", "4e", 0.2549, 0.5687, 0.779], ["O", "4e", 0.2757, 0.0847, 0.134], ["O", "4e", 0.393, 0.5825, 0.9989], ["O", "4e", 0.3973, 0.5571, 0.2021], ["O", "4e", 0.48, 0.5783, 0.418]], "relaxed_in": "r²SCAN+rVV10", "starting_structure": "a measured one from the Crystallography Open Database"}, "ground_state": {"method": "r²SCAN+rVV10", "program": "dft", "energy_above_hull_meV_per_atom": 0, "magnetic_order": "none"}, "notes_on_the_results": {"notes": ["By Löwdin's projections, In1's p orbital along the axis of Vzz holds 0.41 electrons, and the two across it 0.39 each on average; In2's p orbital along the axis of Vzz holds 0.38 electrons, and the two across it 0.40 each on average. These counts move charge from anions to cations, so they compare only between sites with like neighbours, and to about 0.03 electron. In our tests an imbalance of under 0.2 electron followed the gradient poorly.", "Where the asymmetry is near 1, Vzz's sign and axis say little."]}, "run_times": {"this_property": ["r²SCAN+rVV10 single point with electric field gradients (60 atoms, 60 k-points): 53 s on 16 vCPUs (AMD EPYC).", "r²SCAN+rVV10 single point (60 atoms, 60 k-points): 73 s on 16 vCPUs (AMD EPYC).", "Together these used 34 vCPU-minutes."]}}